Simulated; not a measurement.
{"conductor": "RuAl (CsCl type)", "space_group": "Pm-3m (221)", "shape": "a free-standing (110) film", "atoms_in_the_bare_cut's_repeat": "Al3Ru3", "cover_on_the_upper_face": "F", "nominal_thickness_nm_at_r²SCAN's_lattice": 0.63, "series": ["The (110) films of RuAl (CsCl type), with F on the upper face", "Covers on the 0.63 nm (110) film of RuAl (CsCl type)"], "about": "The ballistic conductance counts the channels that are open along the current, with the atoms at rest. It's the most that this perfect periodic structure could pass, with ideal contacts, and isn't a resistivity: a real line conducts far less once it's longer than a mean free path, and roughness can scatter its surface's states most.", "method": "Plane-wave PAW DFT in VASP, in r²SCAN, PBEsol and RPBE, at 450 eV, with the datasets F, Al and Ru_pv, about 13 Å of vacuum and no dipole correction. The structure is r²SCAN's, and in PBEsol and RPBE it's scaled evenly to that method's own bulk volume, without being relaxed again. The self-consistent run, which gives the work function, has a Gaussian smearing of 0.06 eV, and k-points that span 60 Å or more. In its fixed potential we took the bands and their slopes at 2141 k-points in r²SCAN, on a mesh that is 4 times as fine near the Fermi level. Our own script then continued each level linearly across its cell of that mesh, found the chemical potential at 300 K, and averaged the number of open channels over the electrons' energies. The bulk's values are calculated likewise, along the same direction. The nominal thickness is that of a layer that holds the conductor's atoms at the bulk's mean volume for an atom. The adsorption energy is over the bare film and half of a molecule of F2, at 0 K and with no zero-point energy, so a negative one binds. 1 fΩ m² is 10⁻¹⁵ Ω m², and one quantum is 77.5 µS.", "structure_found_by": "It's a flat cut through the crystal. It keeps r²SCAN's bulk lattice along its plane, in the shortest repeat. PBEsol relaxed all its atoms, both as cut and from a shaken start with no symmetry. The shaken one ended no lower, to within 4 meV, so r²SCAN then relaxed the other. Longer repeats and other packings weren't searched, so it needn't be the lowest form, and a real film might reconstruct or break up. One F atom in each repeat was then set on the upper face at 6 places in turn, and the whole film was shaken and relaxed in PBEsol. Those ended up to 0.93 eV apart, and r²SCAN relaxed the lowest, in any symmetry that it nearly had and that cost it no energy. It did the same for the next that was over 0.02 eV higher, and this is the lower of the two. Other coverages, other orders and starts beneath the face weren't tried. The cover has one atom in each repeat of the bare film, or 7.9 per nm². It's perfectly ordered, so it changes the bands but scatters nothing. Its atoms lie 3.0 Å apart, in rows that are 4.2 Å apart and run at 0° to [001] and 90° to [1-10]. r²SCAN's relaxation has 0.1 eV of smearing, and k-points that span 40 Å or more. With those it also tried a start with parallel moments and one with mixed signs. No moment of 0.1 μB stayed that lowers the cell by 3 meV, so the final runs start with no spin.", "tests": "Our sums gave free electrons' exact conductance within 1% in one, two and three dimensions, but they can miscount at a node or a small gap, usually upwards, unless the mesh there is very fine. Several metals' bulk conductances are within about 1% of those that a second code, our DFT code, gave by another method, and CoSi's and CuAl2's within 3%. A finer mesh moved most tested bulks' by at most about 1%. In seven films, of Cu, Ru, Mo, NiAl, MoP, CoSi and NbAs, a cutoff of 600 eV, 5 Å more vacuum, denser k-points or a finer mesh for the bands moved r²SCAN's conductance by at most 1.1%, its excess energy by 0.4% and its work function by 0.03 eV (0.7%). ", "lab_check": "The conductance hasn't been checked against measurements. The work functions missed our check, on 24 clean faces of ten elements, in films of 1.5 nm or more, against Derry, Kern and Worth's recommended values (as arXiv:1902.07811 quotes them). On average r²SCAN's were 0.28 eV (5.9%) off, PBEsol's 0.20 eV (4.2%) and RPBE's 0.41 eV (8.7%), mostly too low, where our mark was 5%. Their changes between faces were 38 to 43% off, against a mark of 35%, though about 89% had the right sign.", "results": {"r²SCAN": {"ballistic_conductance_along": {"[001]": {"in_quanta_of_2e2_over_h_per_nm_of_width": 7.29, "per_area_of_the_cross_section_per_fOhm_m2": 0.893, "the_bulk's_per_fOhm_m2": 1.27, "over_the_bulk's": 0.704, "over_the_bare_film's": 0.874, "quanta_with_the_chemical_potential_shifted_by_eV": {"-0.2": 10.5, "-0.1": 8.77, "+0.1": 6.54, "+0.2": 6.52}, "conductivity_over_the_bulk's_if_all_states_had_one_lifetime": 0.524}, "[1-10]": {"in_quanta_of_2e2_over_h_per_nm_of_width": 5.02, "per_area_of_the_cross_section_per_fOhm_m2": 0.614, "the_bulk's_per_fOhm_m2": 1.36, "over_the_bulk's": 0.451, "over_the_bare_film's": 0.723, "quanta_with_the_chemical_potential_shifted_by_eV": {"-0.2": 6.96, "-0.1": 6.08, "+0.1": 3.73, "+0.2": 3.79}, "conductivity_over_the_bulk's_if_all_states_had_one_lifetime": 0.279}}, "density_of_states_at_the_chemical_potential_per_eV_and_atom_of_the_conductor": 0.868, "the_bulk's_density_of_states": 0.773, "mean_of_the_two_faces'_work_functions_eV": 4.91, "adsorption_energy_eV_per_atom": -3.75}, "PBEsol": {"lengths_scaled_by": 0.9978, "ballistic_conductance_along": {"[001]": {"in_quanta_of_2e2_over_h_per_nm_of_width": 7.69, "per_area_of_the_cross_section_per_fOhm_m2": 0.944, "the_bulk's_per_fOhm_m2": 1.28, "over_the_bulk's": 0.737, "over_the_bare_film's": 0.875, "quanta_with_the_chemical_potential_shifted_by_eV": {"-0.2": 11.3, "-0.1": 9.2, "+0.1": 7.38, "+0.2": 7.25}, "conductivity_over_the_bulk's_if_all_states_had_one_lifetime": 0.522}, "[1-10]": {"in_quanta_of_2e2_over_h_per_nm_of_width": 5.48, "per_area_of_the_cross_section_per_fOhm_m2": 0.673, "the_bulk's_per_fOhm_m2": 1.37, "over_the_bulk's": 0.491, "over_the_bare_film's": 0.741, "quanta_with_the_chemical_potential_shifted_by_eV": {"-0.2": 7.57, "-0.1": 6.62, "+0.1": 4.0, "+0.2": 3.94}, "conductivity_over_the_bulk's_if_all_states_had_one_lifetime": 0.259}}, "density_of_states_at_the_chemical_potential_per_eV_and_atom_of_the_conductor": 0.961, "the_bulk's_density_of_states": 0.794, "mean_of_the_two_faces'_work_functions_eV": 4.98, "adsorption_energy_eV_per_atom": -3.57}, "RPBE": {"lengths_scaled_by": 1.0125, "ballistic_conductance_along": {"[001]": {"in_quanta_of_2e2_over_h_per_nm_of_width": 7.37, "per_area_of_the_cross_section_per_fOhm_m2": 0.891, "the_bulk's_per_fOhm_m2": 1.24, "over_the_bulk's": 0.718, "over_the_bare_film's": 0.856, "quanta_with_the_chemical_potential_shifted_by_eV": {"-0.2": 11.1, "-0.1": 9.03, "+0.1": 7.13, "+0.2": 7.18}, "conductivity_over_the_bulk's_if_all_states_had_one_lifetime": 0.511}, "[1-10]": {"in_quanta_of_2e2_over_h_per_nm_of_width": 5.24, "per_area_of_the_cross_section_per_fOhm_m2": 0.634, "the_bulk's_per_fOhm_m2": 1.33, "over_the_bulk's": 0.477, "over_the_bare_film's": 0.73, "quanta_with_the_chemical_potential_shifted_by_eV": {"-0.2": 7.53, "-0.1": 6.55, "+0.1": 3.89, "+0.2": 3.93}, "conductivity_over_the_bulk's_if_all_states_had_one_lifetime": 0.266}}, "density_of_states_at_the_chemical_potential_per_eV_and_atom_of_the_conductor": 0.997, "the_bulk's_density_of_states": 0.855, "mean_of_the_two_faces'_work_functions_eV": 4.81, "adsorption_energy_eV_per_atom": -3.27}}, "agreement_on_the_conductance_per_area": {"[001]": {"range_across_methods_as_percent_of_their_mean": 6, "it_is": "below the bulk's in every method"}, "[1-10]": {"range_across_methods_as_percent_of_their_mean": 9, "it_is": "below the bulk's in every method"}}, "inside_the_film": {"about": "In r²SCAN. The shares of the conductance along [001] weigh each state by its projections on the atoms' spheres, which favour d orbitals.", "layers": 3, "spacings_of_the_top_layers_in_the_bulk_and_here_A": [[2.109, 2.072], [2.109, 2.079]], "the_cover": {"atoms_per_nm2": 7.9, "height_over_the_conductor's_highest_atom_A": 1.28, "bonds_within_1.25_times_its_shortest_A": {"Al": [1.97, 1.97]}, "percent_of_the_conductance": 0.9}, "percent_of_the_conductance_by_layer_from_the_top": [["AlRu", 30.5], ["AlRu", 35.2], ["AlRu", 33.4]]}, "structure_in_r²SCAN": {"repeat_A": [[2.983, 0.0, 0.0], [0.0, 4.2186, 0.0]], "currents'_directions": {"[001]": [1.0, 0.0, 0.0], "[1-10]": [0.0, 1.0, 0.0]}, "atoms_A": [["Al", 1.602, 2.011, 7.54], ["Ru", 0.11, -0.098, 7.451], ["Al", 1.602, -0.095, 9.496], ["Ru", 0.11, 2.017, 9.653], ["Al", 1.602, 2.032, 11.742], ["Ru", 0.11, -0.082, 11.55], ["F", 0.11, 1.998, 13.024]]}, "run_times": ["r²SCAN relaxation of a bulk crystal, in VASP (2 atoms): 20 s on 16 vCPUs (AMD EPYC).", "r²SCAN bands of a bulk crystal, in VASP (2 atoms): 431 s on 16 vCPUs (Intel Xeon).", "PBEsol relaxation of a bulk crystal, in VASP, 2 runs (2 atoms): 6 to 12 s each on 16 vCPUs (AMD EPYC, Intel Xeon).", "PBEsol bands of a bulk crystal, in VASP (2 atoms): 132 s on 16 vCPUs (Intel Xeon).", "RPBE relaxation of a bulk crystal, in VASP, 2 runs (2 atoms): 7 to 16 s each on 16 vCPUs (AMD EPYC).", "RPBE bands of a bulk crystal, in VASP (2 atoms): 176 s on 16 vCPUs (Intel Xeon).", "PBEsol relaxation of a film, in VASP, 10 runs (6 to 7 atoms): 54 to 1,178 s each on 16 vCPUs (AMD EPYC, Intel Xeon).", "r²SCAN relaxation of a film, in VASP, 4 runs (6 to 7 atoms): 304 to 938 s each on 16 vCPUs (AMD EPYC, Intel Xeon).", "r²SCAN single point of a film, in VASP, 7 runs (6 to 7 atoms): 223 to 394 s each on 16 vCPUs (AMD EPYC, Intel Xeon).", "r²SCAN bands of a film, in VASP, 2 runs (6 to 7 atoms): 3,534 to 4,933 s each on 16 vCPUs (AMD EPYC).", "r²SCAN single point of a bulk crystal, in VASP (2 atoms): 220 s on 16 vCPUs (AMD EPYC).", "PBEsol bands of a film, in VASP, 2 runs (6 to 7 atoms): 1,312 to 2,372 s each on 16 vCPUs (AMD EPYC).", "PBEsol single point of a bulk crystal, in VASP (2 atoms): 42 s on 16 vCPUs (AMD EPYC).", "RPBE bands of a film, in VASP, 2 runs (6 to 7 atoms): 1,007 to 1,077 s each on 16 vCPUs (AMD EPYC, Intel Xeon).", "RPBE single point of a bulk crystal, in VASP (2 atoms): 80 s on 16 vCPUs (AMD EPYC).", "PBEsol relaxation of a film, in VASP, which ended unfinished (7 atoms): 993 s on 16 vCPUs (Intel Xeon).", "r²SCAN relaxation of a film, in VASP, which ended unfinished, 2 runs (7 atoms): 792 to 1,044 s each on 16 vCPUs (AMD EPYC, Intel Xeon).", "r²SCAN relaxation of a molecule, in VASP, 2 runs (2 atoms): 22 to 31 s each on 16 vCPUs (AMD EPYC).", "r²SCAN single point of a molecule, in VASP (2 atoms): 42 s on 16 vCPUs (AMD EPYC).", "PBEsol single point of a film, in VASP (6 atoms): 82 s on 16 vCPUs (Intel Xeon).", "PBEsol relaxation of a molecule, in VASP, 2 runs (2 atoms): 6 to 47 s each on 16 vCPUs (AMD EPYC).", "PBEsol single point of a molecule, in VASP (2 atoms): 12 s on 16 vCPUs (AMD EPYC).", "RPBE single point of a film, in VASP (6 atoms): 88 s on 16 vCPUs (Intel Xeon).", "RPBE relaxation of a molecule, in VASP, 2 runs (2 atoms): 8 to 17 s each on 16 vCPUs (AMD EPYC).", "RPBE single point of a molecule, in VASP (2 atoms): 12 s on 16 vCPUs (AMD EPYC)."]}